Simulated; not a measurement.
{"material": "amorphous SiO₂/largely crystalline HfO₂ with an oxide layer of Pa", "family": "dipole layers between amorphous silica and largely crystalline hafnia", "design": {"dopant": "Pa", "codopant": null, "share": 50}, "added_cations_1e14_per_cm2": {"Pa": 7.26}, "method": "Learned potentials made this structure. NEP89 quenched the two films, and PET-MAD relaxed them, and then, with every mass set to 25 u, melted the middle of the stack at 5000 K, held it at 3200 K for 4.5 ps, cooled it to 1400 K in 9 ps and then to 100 K, and relaxed it. r²SCAN at 500 eV (PAW, Γ point, dipole correction) then relaxed it for up to 12 steps, towards 0.12 eV/Å. Atoms tagged 0 stayed where the potentials put them, and those tagged 2 moved as one body. The undoped stacks' and crystalline oxides' values were calculated beforehand in the DFT code, with the same PAW files. A threshold shift is the vacuum step of a blank, which is the same stack with a layer of HfO₂, less this stack's.", "check_against_measurements": "This method missed its check: for six elements, differences between mean shifts were 0.32 V off, where 0.25 was allowed and predicting no change gives 0.44. That supports a large change's direction, and not its size. The other quantities are unchecked. No measured shift was compared for Pa.", "limits": "There is no silicon channel, gate metal or fixed charge, and the layer was put at the interface by hand. The potentials have no explicit long-range electrostatics. PET-MAD's energies favour large dipoles more than r²SCAN's do, so it probably exaggerates differences between layers. The slab's free faces can set its gap. The melt's height is fixed by an assumed volume for each oxide, which the added thickness mostly repeats.", "note": "This is one small glass. Its step scatters from glass to glass by 0.6 to 1.2 V, depending on the layer, so only the mean of many is a prediction. A state's shares are as the DFT code divides it among the atoms, and another division would give other shares.", "zero_of_the_shifts": "The blank only adds HfO₂ to HfO₂, which should shift nothing, yet its vacuum step lies 0.26 ± 0.05 V from that of the stack with no layer, for an unknown cause. So the zero of these shifts is unsure by about that much, and those from the blank were mostly more negative than the measured ones.", "threshold_shift_of_all_cells_V": {"mean": -0.263, "standard_error": 0.056, "cells": 127, "mean_from_the_stack_with_no_layer": 0.001}, "r2SCAN": {"vacuum_step_hafnia_less_silica_eV": -1.569, "slab_gap_eV": 2.548, "highest_filled_state_shares": {"Si": 0.0, "O": 0.93, "Hf": 0.05, "Pa": 0.02}, "lowest_empty_state_shares": {"Si": 0.0, "O": 0.08, "Hf": 0.0, "Pa": 0.91}, "threshold_shift_V": 0.608, "largest_force_left_eV_per_angstrom": 0.082, "dopants": {"Pa": {"effective_coordination_number": 4.92, "oxygen_bond_angstrom": 2.157, "share_of_its_oxygens_on_Si": 0.39, "share_of_its_oxygens_on_Hf": 0.52}}, "Si_O_Si_bridges": 39, "oxygens_on_one_Si": 18, "O_O_bonds": 0}, "structure_from_the_learned_potentials": {"cell_angstrom": [10.5, 10.5, 30.0], "elements": "Si O Si O O Si Si O Si O O O O Si O Si O O O O Si O Si O O Si Si Si O O O O Si O O Si O O O Si O O O Si O Si O O O O O O O Si Si O O O O O O O Si Si Si O Si O O Si O O Hf Hf Hf Hf Hf O O O Hf Hf O Hf Hf O O O O O O Hf O O O O O O Hf Hf O Hf O O O O O O Hf O O O Hf O Hf O Hf Hf O O O O O Hf O Hf O O O O O Hf Hf O Hf Hf O O O O O O O O O O O O Pa Pa O Pa Pa O Pa Pa Pa O O O O Pa O O O O O O O O O O", "tags": "1111001010010000000001011110000101010010101000101011001100011111111100112221222221112211211212121111121211121212221211212212121212211221211121221111111111111111111111111111", "positions_angstrom": [[7.053, 4.767, 9.315], [2.737, 2.104, 16.702], [0.167, 3.661, 13.511], [6.625, 9.178, 15.211], [0.617, 8.298, 5.885], [5.634, 7.336, 8.566], [5.113, 4.086, 11.67], [6.863, 6.361, 9.015], [7.983, 9.091, 14.377], [8.092, 10.269, 7.961], [0.619, 5.64, 6.021], [4.877, 7.758, 9.914], [3.835, 1.949, 5.395], [0.667, 4.243, 6.851], [4.625, 6.351, 7.74], [8.202, 0.136, 6.367], [4.425, 3.103, 7.636], [7.179, 9.641, 5.555], [0.771, 4.534, 8.449], [8.822, 2.155, 8.595], [4.677, 1.736, 8.474], [5.741, 4.109, 10.12], [8.435, 2.931, 7.228], [2.767, 9.774, 9.893], [4.671, 2.71, 12.405], [2.143, 5.203, 11.884], [2.79, 0.792, 10.605], [1.352, 7.004, 6.481], [7.817, 1.752, 6.244], [5.42, 7.312, 5.393], [9.778, 3.491, 6.528], [0.283, 9.028, 10.425], [3.579, 0.453, 6.038], [7.288, 2.696, 19.051], [2.006, 3.444, 6.418], [5.19, 8.234, 11.427], [9.753, 10.49, 5.886], [1.272, 7.04, 8.114], [1.174, 3.909, 12.219], [5.799, 8.831, 5.96], [3.918, 8.367, 12.38], [2.869, 7.014, 5.932], [2.856, 0.651, 12.196], [7.788, 0.97, 9.01], [6.238, 1.427, 8.798], [0.658, 9.84, 6.383], [8.133, 4.811, 10.565], [2.009, 0.063, 5.828], [9.811, 6.671, 9.516], [0.725, 9.852, 7.992], [5.93, 9.685, 11.236], [8.218, 8.508, 10.589], [3.978, 0.544, 7.616], [3.627, 3.347, 6.24], [9.702, 7.866, 10.6], [1.225, 1.054, 10.063], [5.976, 8.555, 7.552], [4.214, 4.76, 5.642], [7.401, 4.099, 7.752], [9.825, 7.088, 12.018], [1.865, 0.606, 14.723], [3.87, 1.769, 9.893], [6.452, 2.323, 17.682], [0.748, 5.974, 9.191], [7.531, 9.786, 11.361], [3.735, 4.958, 11.692], [1.184, 10.0, 9.514], [6.289, 4.666, 12.684], [4.566, 9.791, 5.477], [4.319, 6.324, 6.137], [10.038, 1.698, 16.325], [1.64, 5.882, 10.506], [6.973, 4.444, 23.075], [9.561, 2.691, 24.174], [4.31, 9.693, 24.166], [9.422, 7.573, 18.002], [9.563, 9.691, 24.171], [8.414, 0.944, 24.599], [5.564, 6.192, 22.59], [2.842, 6.193, 22.786], [1.727, 4.444, 23.077], [10.176, 5.953, 20.577], [9.538, 4.098, 20.071], [0.114, 2.386, 20.39], [9.56, 6.19, 24.173], [5.604, 4.447, 24.55], [8.383, 6.322, 19.656], [8.052, 9.081, 18.015], [0.354, 7.946, 24.54], [5.988, 9.719, 19.119], [6.239, 5.439, 18.56], [1.727, 7.944, 23.07], [0.078, 8.245, 16.447], [8.412, 4.444, 24.601], [6.331, 7.254, 12.099], [0.353, 4.439, 24.547], [1.489, 2.583, 18.93], [2.976, 9.656, 19.694], [5.878, 9.42, 17.062], [0.94, 9.671, 20.235], [4.495, 7.441, 20.262], [6.976, 7.939, 23.071], [1.457, 5.84, 15.82], [2.84, 2.696, 22.79], [4.327, 4.552, 20.4], [7.166, 3.426, 16.694], [1.167, 10.405, 18.205], [0.315, 2.686, 22.591], [3.167, 1.005, 18.53], [8.094, 6.19, 22.78], [9.967, 4.085, 17.388], [5.561, 2.702, 22.59], [6.977, 0.944, 23.072], [2.84, 9.695, 22.778], [7.976, 9.783, 19.958], [5.603, 0.945, 24.538], [5.687, 2.691, 20.409], [4.755, 9.656, 20.608], [8.414, 7.937, 24.599], [3.03, 5.372, 17.85], [8.089, 2.696, 22.785], [3.163, 7.948, 24.597], [6.809, 0.856, 20.977], [4.31, 2.695, 24.176], [4.244, 1.175, 20.383], [1.724, 0.944, 23.072], [8.536, 6.186, 17.04], [3.163, 0.942, 24.597], [6.824, 4.402, 21.038], [0.312, 9.695, 22.586], [5.604, 7.944, 24.542], [2.893, 9.595, 13.551], [8.102, 4.68, 18.293], [3.163, 4.447, 24.607], [4.312, 6.194, 24.176], [6.254, 6.223, 20.323], [5.563, 9.69, 22.583], [6.453, 2.018, 14.369], [4.145, 10.364, 17.252], [1.504, 0.961, 21.022], [0.319, 6.189, 22.593], [9.699, 8.559, 19.982], [0.354, 0.939, 24.545], [8.086, 9.691, 22.789], [1.607, 7.791, 20.977], [1.465, 4.68, 20.933], [8.039, 0.587, 10.548], [4.951, 2.401, 18.322], [1.294, 3.596, 16.917], [4.036, 2.218, 14.38], [9.02, 10.151, 15.124], [8.213, 1.861, 15.16], [0.417, 7.073, 14.373], [6.801, 0.921, 16.948], [0.649, 10.326, 16.083], [3.613, 6.322, 15.961], [2.926, 5.975, 19.94], [0.562, 6.448, 18.912], [7.95, 9.827, 12.908], [9.503, 2.525, 13.526], [1.185, 3.367, 14.734], [7.95, 5.924, 12.432], [4.945, 7.542, 16.878], [9.578, 0.697, 20.062], [4.364, 0.251, 14.368], [9.744, 5.039, 13.726], [8.504, 7.55, 14.227], [0.858, 8.974, 13.729], [2.803, 8.095, 15.139], [1.932, 6.23, 13.12], [6.972, 8.164, 20.964], [3.99, 4.19, 15.082]]}, "structure_after_r2SCAN": {"cell_angstrom": [10.5, 10.5, 30.0], "elements": "Si O Si O O Si Si O Si O O O O Si O Si O O O O Si O Si O O Si Si Si O O O O Si O O Si O O O Si O O O Si O Si O O O O O O O Si Si O O O O O O O Si Si Si O Si O O Si O O Hf Hf Hf Hf Hf O O O Hf Hf O Hf Hf O O O O O O Hf O O O O O O Hf Hf O Hf O O O O O O Hf O O O Hf O Hf O Hf Hf O O O O O Hf O Hf O O O O O Hf Hf O Hf Hf O O O O O O O O O O O O Pa Pa O Pa Pa O Pa Pa Pa O O O O Pa O O O O O O O O O O", "tags": "1111001010010000000001011110000101010010101000101011001100011111111100112221222221112211211212121111121211121212221211212212121212211221211121221111111111111111111111111111", "positions_angstrom": [[7.075, 4.769, 9.276], [3.138, 2.13, 16.524], [0.381, 3.56, 13.378], [6.735, 8.977, 15.03], [0.617, 8.298, 5.885], [5.634, 7.336, 8.566], [5.156, 4.039, 11.57], [6.863, 6.361, 9.015], [8.127, 8.93, 14.266], [8.092, 10.269, 7.961], [0.619, 5.64, 6.021], [4.93, 7.749, 9.938], [3.835, 1.949, 5.395], [0.667, 4.243, 6.851], [4.625, 6.351, 7.74], [8.202, 0.136, 6.367], [4.425, 3.103, 7.636], [7.179, 9.641, 5.555], [0.771, 4.534, 8.449], [8.822, 2.155, 8.595], [4.677, 1.736, 8.474], [5.787, 4.051, 10.042], [8.435, 2.931, 7.228], [2.802, 9.734, 9.862], [4.702, 2.689, 12.32], [2.233, 5.188, 11.76], [2.809, 0.738, 10.598], [1.352, 7.004, 6.481], [7.817, 1.752, 6.244], [5.42, 7.312, 5.393], [9.778, 3.491, 6.528], [0.343, 8.928, 10.407], [3.579, 0.453, 6.038], [7.647, 2.511, 18.837], [2.006, 3.444, 6.418], [5.334, 8.167, 11.44], [9.753, 10.49, 5.886], [1.272, 7.04, 8.114], [1.318, 3.852, 12.052], [5.799, 8.831, 5.96], [4.073, 8.225, 12.401], [2.869, 7.014, 5.932], [2.911, 0.564, 12.191], [7.788, 0.97, 9.01], [6.238, 1.427, 8.798], [0.658, 9.84, 6.383], [8.168, 4.795, 10.522], [2.009, 0.063, 5.828], [9.78, 6.635, 9.435], [0.725, 9.852, 7.992], [6.008, 9.651, 11.291], [8.256, 8.56, 10.443], [3.978, 0.544, 7.616], [3.627, 3.347, 6.24], [9.688, 7.833, 10.512], [1.231, 0.982, 10.109], [5.976, 8.555, 7.552], [4.214, 4.76, 5.642], [7.401, 4.099, 7.752], [9.768, 7.026, 11.927], [2.161, 0.461, 14.806], [3.859, 1.749, 9.888], [6.771, 2.173, 17.489], [0.736, 5.972, 9.162], [7.608, 9.775, 11.315], [3.812, 4.955, 11.53], [1.212, 9.946, 9.508], [6.337, 4.64, 12.568], [4.566, 9.791, 5.477], [4.319, 6.324, 6.137], [10.154, 1.55, 16.034], [1.652, 5.93, 10.459], [7.364, 4.281, 22.846], [9.951, 2.528, 23.945], [4.7, 9.53, 23.937], [9.696, 7.373, 17.862], [9.953, 9.528, 23.942], [8.804, 0.782, 24.37], [5.954, 6.029, 22.362], [3.233, 6.03, 22.557], [2.117, 4.281, 22.849], [10.515, 5.779, 20.394], [9.888, 3.922, 19.919], [0.463, 2.212, 20.186], [9.95, 6.027, 23.944], [5.995, 4.284, 24.321], [8.735, 6.131, 19.445], [8.392, 8.918, 17.845], [0.744, 7.783, 24.311], [6.301, 9.566, 18.938], [6.603, 5.247, 18.343], [2.117, 7.781, 22.841], [0.33, 8.067, 16.314], [8.803, 4.281, 24.373], [6.536, 7.217, 12.065], [0.744, 4.276, 24.318], [1.814, 2.436, 18.704], [3.292, 9.511, 19.47], [6.072, 9.314, 16.909], [1.265, 9.52, 20.012], [4.839, 7.297, 20.07], [7.366, 7.776, 22.842], [1.738, 5.687, 15.68], [3.23, 2.533, 22.561], [4.704, 4.506, 20.196], [7.521, 3.245, 16.491], [1.443, 10.275, 18.005], [0.706, 2.523, 22.363], [3.439, 0.919, 18.377], [8.485, 6.027, 22.551], [10.285, 3.828, 17.252], [5.951, 2.539, 22.361], [7.367, 0.781, 22.843], [3.23, 9.532, 22.549], [8.303, 9.614, 19.78], [5.993, 0.782, 24.31], [6.052, 2.539, 20.202], [5.05, 9.49, 20.409], [8.804, 7.774, 24.37], [3.326, 5.237, 17.65], [8.479, 2.533, 22.556], [3.554, 7.785, 24.368], [7.189, 0.714, 20.755], [4.701, 2.532, 23.947], [4.591, 1.023, 20.175], [2.114, 0.781, 22.843], [8.897, 5.971, 16.829], [3.554, 0.779, 24.368], [7.206, 4.224, 20.805], [0.702, 9.532, 22.357], [5.994, 7.781, 24.314], [3.055, 9.495, 13.527], [8.468, 4.469, 18.111], [3.553, 4.284, 24.378], [4.702, 6.031, 23.947], [6.582, 6.039, 20.1], [5.953, 9.527, 22.354], [6.539, 2.022, 14.264], [4.413, 10.302, 17.082], [1.886, 0.81, 20.777], [0.709, 6.026, 22.364], [10.039, 8.375, 19.805], [0.744, 0.776, 24.317], [8.476, 9.528, 22.56], [1.988, 7.617, 20.744], [1.846, 4.542, 20.71], [8.05, 0.625, 10.558], [5.292, 2.294, 18.152], [1.651, 3.575, 16.736], [4.164, 2.099, 14.302], [9.131, 9.97, 15.062], [8.348, 1.706, 14.915], [0.566, 6.93, 14.347], [7.068, 0.768, 16.743], [0.715, 10.191, 15.946], [3.906, 6.225, 15.781], [3.252, 5.883, 19.746], [0.889, 6.258, 18.722], [8.128, 9.752, 12.84], [9.663, 2.487, 13.335], [1.446, 3.198, 14.545], [8.054, 5.785, 12.41], [5.148, 7.456, 16.823], [9.943, 0.515, 19.889], [4.582, 0.148, 14.206], [10.01, 4.971, 13.666], [8.692, 7.409, 14.163], [0.988, 8.896, 13.807], [3.037, 7.951, 15.031], [2.022, 6.194, 13.012], [7.345, 7.978, 20.74], [4.163, 4.149, 14.936]]}, "run_times": ["melt and quench of 2 cells with the learned potential PET-MAD, 64 runs (172 atoms): 2,159 to 5,336 s each on 4 vCPUs (AMD EPYC, Intel Xeon).", "r²SCAN relaxation, 128 runs (172 atoms): 265 to 5,356 s each on 16 vCPUs (AMD EPYC, Intel Xeon).", "HSE06 single point, 4 runs (172 atoms): 489 to 1,378 s each on 16 vCPUs (AMD EPYC, Intel Xeon)."]}